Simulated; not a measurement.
{"formula": "ScFe2Pd8", "space_group": "C2/m", "property": "plasma frequency and Fermi velocity", "method": {"name": "r²SCAN", "program": "The DFT code and BoltzTraP2 26.3.1", "known_error": "In our tests on 28 metals, its plasma frequencies missed the measured ones by 13% in the median and were mostly too high, most of all in the magnets Fe and FeSn, at 1.7 and 2.6 times the measured."}, "notes": ["BoltzTraP2 interpolated the bands from 2740 irreducible k-points. The sums over the Fermi surface are at 300 K, without spin–orbit coupling. The plasma frequency is Drude's, unscreened. All electrons are taken to have one mean free path λ, which isn't calculated. Correlations that make electrons heavier are left out.", "These are the figures of the magnetic order that is given, and can change much with that order.", "The remaining notes are on the crystal's structure and ground state.", "r²SCAN puts the magnetic metals Cr, Fe and Co too low in energy beside many of their compounds, so one that has been made can seem unstable, most of all where that element is among its competing phases.", "r²SCAN can give a metal moments that are too large, or that the real one lacks, and can choose the wrong order."], "values": {"plasma_frequency_eV": 3.29, "rms_fermi_velocity_1e5_m_per_s": 3.53, "resistivity_times_mean_free_path_1e-16_ohm_m2": 20.4, "lowest_plasma_frequency_eV": 3.04, "highest_plasma_frequency_eV": 3.6, "resistivity_times_mean_free_path_along_best_axis_1e-16_ohm_m2": 17.5, "resistivity_times_mean_free_path_along_worst_axis_1e-16_ohm_m2": 24.7, "spin_polarisation_of_current_percent": 48}, "structure": {"cell": {"a": 13.834, "b": 3.978, "c": 6.22, "beta": 106.9}, "sites": [["Sc", "2a", 0, 0, 0], ["Fe", "4i", 0.2762, 0, 0.3488], ["Pd", "4i", 0.1022, 0, 0.4642], ["Pd", "4i", 0.182, 0, 0.921], ["Pd", "4i", 0.3548, 0, 0.7974], ["Pd", "4i", 0.4553, 0, 0.2736]], "relaxed_in": "r²SCAN", "starting_structure": "a calculated one from the Alexandria database"}, "ground_state": {"method": "r²SCAN", "program": "dft", "energy_above_hull_meV_per_atom": 39, "magnetic_order": "ferromagnetic"}, "notes_on_the_results": {"notes": ["The plasma frequency is 3.60 eV at 2° from the normal to the bc plane, 3.21 at 2° from c and 3.04 along b, with a root mean square of 3.29.", "The resistivity times λ is 17.5 × 10⁻¹⁶ Ω m² at 9° from a, 20.2 along b and 24.7 at 9° from the normal to the ab plane, with a harmonic mean of 20.4.", "The mean plasma frequency is 2.83 eV for the majority spin and 1.68 eV for the minority spin, which add in squares. In these sums the two spins have 0.13 and 0.36 states per eV and atom, with root-mean-square velocities of 5.89 and 2.11 × 10⁵ m/s. With one relaxation time, the current's spin polarisation is 48%, in favour of the majority spin."]}, "run_times": {"this_property": ["r²SCAN single point with band energies, 17 runs (11 atoms, 640 k-points, spin-polarised): from 28 s to 69 s (both of those: bands at 316 k-points) on 16 vCPUs, summing to 12 min.", "BoltzTraP2, band interpolation and Boltzmann transport, 4 runs (11 atoms, 13 bands): from 9 s (128 irreducible k-points) to 64 s (2,740 irreducible k-points) on 4 vCPUs (AMD EPYC), summing to 96 s.", "Together these used 3.4 vCPU-hours."]}}